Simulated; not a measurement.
{"formula": "Ba2AlSi", "space_group": "P2_1/m", "property": "magnetic ground state among collinear orders", "method": {"name": "r²SCAN", "program": "dft", "known_error": "On metals with no moment on V to Ni or in an f shell in our tests, it told rightly whether a magnet has a net moment or is an antiferromagnet in 4 of 7, gave moments to 7 of 18 that have no magnetic order, and made weak magnets' moments several times too large. Its competing phases and elements may have used any of our builds. Put on one zero, their energies agreed within 0.13 meV per atom in nine of ten, but about one magnetic run in fifty ended in another state."}, "notes": ["The moments are spins alone, and a site's is that within a sphere whose radius is about 0.4 of its atom's shortest bond.", "A label such as Ba1 counts that element's sites, in the structure's order."], "caution": "Some of these results are doubtful; see the notes after them.", "structure": {"cell": {"a": 6.832, "b": 4.331, "c": 9.901, "beta": 107.88}, "sites": [["Ba", "2e", 0.2051, 0.25, 0.4272], ["Ba", "2e", 0.7171, 0.25, 0.9313], ["Al", "2e", 0.6688, 0.25, 0.2748], ["Si", "2e", 0.1622, 0.25, 0.7825]], "relaxed_in": "r²SCAN", "starting_structure": "a calculated one from the Alexandria database"}, "values": {"magnetic_order": "ferromagnetic", "kind_of_order_is_decided_in_this_method": false, "net_moment_μB_per_formula_unit": 0.78, "magnetisation_T": 0.066, "site_moments_μB": {"Ba1": 0.08, "Ba2": 0.08, "Al": 0.09}, "spin_polarisation_at_fermi_level_percent": -34, "list_of_orders": [{"order": "parallel spins", "energy_meV_per_magnetic_atom": 0}, {"order": "no moments", "energy_meV_per_magnetic_atom": 14.4}]}, "ground_state": {"method": "r²SCAN", "program": "dft", "energy_above_hull_meV_per_atom": 39}, "notes_on_the_results": {"notes": ["By their coarse meshes of k-points, the list's energies can be several meV off.", "The polarisation is averaged over about 0.1 eV, and is negative since it favours the minority spin.", "The magnetic order is undecided, since a rougher run with opposed spins, which are slight within the atomic spheres, ended near or below parallel spins and wasn't followed up. The values are for the lowest of the other states. DFT often gives a metal weak moments that the real one lacks, so this one's may not be real.", "No state is clearly lower than this one, of those found from seven collinear starts. The list's distances and energies, per Ba or Al atom, are from rougher runs with fewer k-points, on the structure relaxed from parallel spins. With the two compared states relaxed and with the full k-points, the best other state lies 12.9 meV per Ba or Al atom higher. One rougher run, whose opposed spins are slight within the atomic spheres, ended 0.4 meV per Ba or Al atom below parallel spins, and isn't counted among the other states. So parallel spins may lead by less or not at all."]}}